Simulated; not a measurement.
{"series": "The hop of an interstitial N in crystals with a gap, at the charge +3", "what_changes": "the host", "about": "These values are gathered from the members' own records, and the series may have further members that aren't given here. A pair of members is compared in the methods that have both. The methods disagree on it if two put it in opposite orders, each by more than any stated margin, and it's otherwise too close to tell if one is within that margin. Signs are counted likewise. A percentage is null where the mean size is within the margin. Agreement between methods doesn't show that they're right.", "quantities": [{"quantity": "the migration volume, in Å³", "methods_and_checks": ["Plane-wave PAW DFT, from supercells' stresses, with each method on its own lattice. This kind missed its check against measurements. The main methods missed five measured migration volumes, all small, by 93% of their mean size on average. Only one was in a host with a gap, germanium, where r²SCAN has the right sign but over twice the size. No saddle's anisotropy was checked. A migration volume can depend on the supercell's size, mostly in oxides and Ge. In r²SCAN a larger supercell changed 13 of 77 migration volumes by over 10% and 0.5 Å³, with a median of 19% among those. Ten of them were among the 32 in oxides, and two among the five in Ge."], "members": [{"member": "anatase TiO2"}, {"member": "bixbyite In2O3", "note": "The atom that moves most is O."}, {"member": "bixbyite Sc2O3"}, {"member": "crystalline InGaZnO4 with Ga and Zn ordered", "note": "The atom that moves most is O."}, {"member": "hexagonal La2O3", "HSE06": 0.0}, {"member": "monoclinic HfO2"}, {"member": "monoclinic ZrO2"}, {"member": "polar Hf0.5Zr0.5O2 with its cations ordered"}, {"member": "rutile SnO2"}, {"member": "zircon-type HfSiO4"}, {"member": "zircon-type ZrSiO4", "note": "The atom that moves most is Si."}, {"member": "α-Al2O3"}, {"member": "β-Ga2O3"}]}]}